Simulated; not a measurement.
{"formula": "SrAg2SnGe", "space_group": "I4mm", "property": "plasma frequency and Fermi velocity", "method": {"name": "r²SCAN", "program": "The DFT code and BoltzTraP2 26.3.1", "known_error": "In our tests on 28 metals, its plasma frequencies missed the measured ones by 13% in the median and were mostly too high, most of all in the magnets Fe and FeSn, at 1.7 and 2.6 times the measured."}, "notes": ["BoltzTraP2 interpolated the bands from 153 irreducible k-points. The sums over the Fermi surface are at 300 K, without spin–orbit coupling. The plasma frequency is Drude's, unscreened. All electrons are taken to have one mean free path λ, which isn't calculated. Correlations that make electrons heavier are left out."], "values": {"plasma_frequency_eV": 5.33, "rms_fermi_velocity_1e5_m_per_s": 9.23, "resistivity_times_mean_free_path_1e-16_ohm_m2": 16.2, "lowest_plasma_frequency_eV": 4.83, "highest_plasma_frequency_eV": 6.21, "resistivity_times_mean_free_path_along_best_axis_1e-16_ohm_m2": 12.3, "resistivity_times_mean_free_path_along_worst_axis_1e-16_ohm_m2": 19.2}, "structure": {"cell": {"a": 4.572, "c": 11.261}, "sites": [["Sr", "2a", 0, 0, 0], ["Ag", "4b", 0, 0.5, 0.2356], ["Sn", "2a", 0, 0, 0.3783], ["Ge", "2a", 0, 0, 0.6136]], "relaxed_in": "r²SCAN", "starting_structure": "a calculated one from the Open Quantum Materials Database"}, "ground_state": {"method": "r²SCAN", "program": "dft", "energy_above_hull_meV_per_atom": 10, "magnetic_order": "none"}, "notes_on_the_results": {"notes": ["The plasma frequency is 4.83 eV in the ab plane and 6.21 along c, with a root mean square of 5.33. On their own k-mesh, these sums have 0.30 states per eV and atom at the Fermi level.", "The resistivity times λ is 19.2 × 10⁻¹⁶ Ω m² in the ab plane and 12.3 along c, with a harmonic mean of 16.2."]}, "run_times": {"this_property": ["r²SCAN single point with band energies, 3 runs (5 atoms, 400 k-points): from 17 s (bands at 66 k-points) to 50 s (bands at 320 k-points) on 4 vCPUs (AMD EPYC), summing to 94 s.", "BoltzTraP2, band interpolation and Boltzmann transport, 2 runs (5 atoms, 3 bands): 6 s (66 irreducible k-points) and 7 s (153 irreducible k-points) on 4 vCPUs (AMD EPYC).", "Together these used 7.1 vCPU-minutes."]}}